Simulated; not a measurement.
{"formula": "ScHf5Fe4", "space_group": "P4/mmm", "property": "orbital make-up of the electronic states", "method": {"name": "r²SCAN, with Löwdin's projections of the states", "program": "our DFT code", "known_error": "In our tests on 61 crystals, our DFT code and VASP agreed within 0.05 eV on a centre and 1 point on a share nine times in ten, but another choice of orbitals often changes a share by 10 to 60% of itself, and typically moves a centre by 0.1 eV, or by 0.3 for an early metal's d and 0.7 for a metal's p."}, "notes": ["Our DFT code projects the states on free atoms' orbitals, made orthogonal by Löwdin's method, and our own script averages over energy, so counts and shares are approximate.", "A shell's centre is the mean energy of the middle 80% of its filled states, over all its element's atoms, and its marks are the means around their 10% and 90% points. Its count includes its share of the bonds, so a formally empty shell has one too.", "Energies are from the Fermi level, and states are counted down to −12 eV, or −17 for Sc 3d and Hf 5d. A shell may have gaps between its marks, so its centre is a mean and needn't be a level. Weight in a distant band can pull a mark far out, and the centre too.", "Densities of states are of both spins, and are converged to about 5%, except beside narrow peaks and in dips. Those at the Fermi level are averaged over about 0.1 eV, so beside a steep edge they take in its tail.", "The rest of the states lies in shells that aren't named, such as most elements' outer s, or in no orbital, as between the atoms. Most metals' empty p shells aren't projected on, so their neighbours' counts and shares take in part of that weight.", "The d shell of Sc is wide enough to take in part of the neighbours' states, so its weight in the filled states and at the Fermi level can be too high.", "These states are calculated without spin–orbit coupling, which would split Hf 5d.", "The remaining notes are on the crystal's structure and ground state.", "r²SCAN puts the magnetic metals Cr, Fe and Co too low in energy beside many of their compounds, so one that has been made can seem unstable, most of all where that element is among its competing phases.", "r²SCAN can give a metal moments that are too large, or that the real one lacks, and can choose the wrong order."], "caution": "The crystal's structure or ground state is in some doubt; see the notes after the results.", "values": {"filled_shells": {"Sc 3d": {"electrons_per_atom": 1.8, "centre_eV": -1.13, "lower_mark_eV": -2.9, "upper_mark_eV": -0.3}, "Hf 5d": {"electrons_per_atom": 3.1, "centre_eV": -2.26, "lower_mark_eV": -4.0, "upper_mark_eV": -0.7}, "Fe 3d": {"electrons_per_atom": 6.9, "centre_eV": -1.72, "lower_mark_eV": -3.1, "upper_mark_eV": -0.7}}, "states_at_the_fermi_level_per_eV_per_atom": 0.36, "mean_states_per_eV_per_atom_in_ranges_from_the_fermi_level": {"−1.5 to 0 eV": 1.31, "−0.3 to 0 eV": 0.43, "0 to 0.3 eV": 0.38, "0 to 1.5 eV": 0.88}, "shares_at_the_fermi_level_percent": {"Hf 5d": 47, "Fe 3d": 25, "Sc 3d": 11, "the rest": 18}, "states_at_the_fermi_level_per_eV_per_atom_of_its_element": {"Sc 3d": 0.39, "Hf 5d": 0.34, "Fe 3d": 0.22}}, "structure": {"cell": {"a": 3.141, "c": 17.333}, "sites": [["Sc", "1a", 0, 0, 0], ["Hf", "1d", 0.5, 0.5, 0.5], ["Hf", "2h", 0.5, 0.5, 0.1399], ["Hf", "2h", 0.5, 0.5, 0.3192], ["Fe", "2g", 0, 0, 0.2273], ["Fe", "2g", 0, 0, 0.4103]], "relaxed_in": "r²SCAN", "starting_structure": "a calculated one from the Alexandria database"}, "ground_state": {"method": "r²SCAN", "program": "our DFT code", "energy_above_hull_meV_per_atom": 90, "magnetic_order": "ferromagnetic", "kind_of_order_is_decided_in_this_method": false}, "notes_on_the_results": {"notes": ["Within 1.5 eV of the Fermi level the density of states, per eV and atom and averaged over about 0.1 eV, is highest (2.53) at −1.45 eV. It stays above half of that from −2.23 to −0.83 eV, which reaches beyond those 1.5 eV. Within 1.5 eV of the Fermi level it is lowest (0.35) at +0.15 eV.", "The remaining notes are on the crystal's structure and ground state.", "The magnetic order is undecided, since the lowest states are too close to rank with confidence."]}, "run_times": {"this_property": ["Our DFT code, r²SCAN single point with density of states (10 atoms, 363 k-points, 1,764-point k-mesh for the density of states, spin-polarised): 1.7 min on 16 vCPUs (Intel Xeon)."]}}